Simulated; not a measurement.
{"formula": "MgNi3F8", "space_group": "R-3m", "property": "lattice thermal conductivity", "of": {"temperature_K": 300}, "method": {"name": "the phonons' Boltzmann equation with three-phonon, four-phonon and isotope scattering but none by spins, and wave-like tunnelling between branches, on forces from r²SCAN+U+rVV10", "program": "The DFT code, phono3py 4.13 and FourPhonon 1.3, with our own scripts for the force constants", "known_error": "In our test of r²SCAN+rVV10 near 300 K on 14 crystals of layers or chains, and none of molecules, it was typically a factor of 1.4 from the measured value, and mostly too high. None of those was a metal or a magnet, or held hydrogen."}, "notes": ["The conductivity is a mean over directions, for the perfect lattice as it is at 0 K, whether or not that survives to this temperature.", "The force constants were fitted to the forces in 90 randomly displaced supercells, with Born charges found by perturbation theory with PBEsol+U, on the crystal as relaxed in that, with a U of 6.2 eV on Ni.", "Across weak bonds the value is the least sure: in three layered crystals, other random supercells moved it by 11 to 24%, and the ratio of the best direction to the worst by up to 37%.", "The forces are those of the ferromagnetic state that was calculated, at 0 K. Heat that the spins carry is left out, and so is their scattering of phonons. That scattering would lower the lattice's part, above all where the spins are disordered. In our test at 300 K, MnF₂, MnO and MnTe, and NiO and Fe₂O₃ with a U, came out at 0.7 to 1.4 times their measured conductivities, but Cr₂O₃ at 3.4 times.", "The strongest bonds set the cubic forces' share, which says little of a loosely held atom.", "The carriers' medians are weighted by the heat that each mode carries, and that of the free path needn't be the product of the other two. These medians follow whichever modes still carry the heat, so more scattering can raise them.", "The carriers' speed along a direction is only its part that way, and the figures that name no direction are of the mean.", "Branches are counted from the lowest at each wavevector.", "The phonons' mesh has 441 wavevectors, and a listed mode's share of the heat is that of all its equivalent wavevectors together. The modes nearest Γ also stand for the longer waves that the mesh misses, so their shares, and those of the lowest frequencies, depend on the mesh.", "Tunnelling between branches is in the conductivity, and is left out of the shares of the heat and of the medians.", "The crystal is taken as perfectly ordered, and any mixing of its elements on one kind of site, as in a solid solution, would usually lower the conductivity, and greatly if their masses differ widely.", "An element's sites are numbered in the order in which the structure lists them.", "The heat capacity and the diffusivity too are the vibrations' alone.", "Wavevectors q are in the reciprocal axes of the conventional cell.", "The remaining notes are on the crystal's structure and ground state.", "In our tests on five chlorides and bromides, the gap in r²SCAN with a U was up to 1.5 eV too narrow. We have tested no fluoride, whose gap may be several eV too narrow.", "r²SCAN+U+rVV10 can choose the wrong magnetic order, or give one to a crystal that really has none."], "caution": "The crystal's structure or ground state is in some doubt; see the notes after the results.", "structure": {"cell": {"a": 6.156, "c": 12.263}, "sites": [["Mg", "3a", 0, 0, 0], ["Ni", "9e", 0.5, 0, 0], ["F", "6c", 0, 0, 0.2547], ["F", "18h", 0.1657, 0.8343, 0.0769]], "relaxed_in": "r²SCAN+U+rVV10 (U = 2.4 eV on Ni)", "starting_structure": "a calculated one from the Alexandria database"}, "values": {"conductivity_W_per_m_K": 13, "conductivity_by_axis_W_per_m_K": {"a": 18, "b": 18, "c": 3.7}, "isotopically_pure_conductivity_W_per_m_K": 14, "conductivity_in_100_nm_grains_W_per_m_K": 9.9, "conductivity_by_axis_within_one_100_nm_grain_W_per_m_K": {"a": 13, "b": 13, "c": 2.7}, "frequency_below_which_heat_is_carried_in_100_nm_grains_cm-1": {"50%": 102, "90%": 240}, "percent_of_heat_by_the_lowest_three_branches_in_100_nm_grains": 52, "lattice_thermal_diffusivity_mm2_per_s": 4.4, "isochoric_heat_capacity_MJ_per_m3_K": 3.06, "heat_carriers": {"median_free_path_nm": 22, "median_speed_km_per_s": 3.1, "median_lifetime_ps": 6.7, "percent_of_heat_capacity_that_carries_half_the_heat": 3.6}, "heat_carriers_along_the_best_direction": {"median_speed_km_per_s": 2.7, "median_lifetime_ps": 6.7, "percent_of_heat_capacity_that_carries_half_the_heat": 2.0}, "heat_carriers_along_the_worst_direction": {"median_speed_km_per_s": 1.2, "median_lifetime_ps": 9.3, "percent_of_heat_capacity_that_carries_half_the_heat": 1.0}, "frequency_below_which_heat_is_carried_cm-1": {"50%": 90, "90%": 200}, "percent_of_heat_by_frequency_cm-1": {"0 to 50": 15, "50 to 100": 42, "100 to 150": 22, "150 to 200": 11, "200 to 250": 3, "250 to 300": 3, "over 300": 4}, "percent_of_heat_by_branch": {"1": 12, "2": 23, "3": 26, "4": 8, "5": 2, "6": 8, "7 to 36": 21}, "modes_that_carry_the_most_heat": [{"branch": 3, "at": "q = (1/7, 0, 0)", "equivalent_wavevectors": 6, "frequency_cm-1": 57, "speed_km_per_s": 6.3, "lifetime_ps": 28, "percent_of_heat": 6.4}, {"branch": 2, "at": "q = (1/7, 0, 0)", "equivalent_wavevectors": 6, "frequency_cm-1": 33, "speed_km_per_s": 3.7, "lifetime_ps": 48, "percent_of_heat": 3.7}, {"branch": 3, "at": "q = (1/7, 0, 1/3)", "equivalent_wavevectors": 6, "frequency_cm-1": 64, "speed_km_per_s": 5.7, "lifetime_ps": 16, "percent_of_heat": 2.7}, {"branch": 3, "at": "q = (0, 1/7, 1/3)", "equivalent_wavevectors": 6, "frequency_cm-1": 61, "speed_km_per_s": 5.6, "lifetime_ps": 16, "percent_of_heat": 2.6}, {"branch": 2, "at": "q = (0, 1/7, 1/3)", "equivalent_wavevectors": 6, "frequency_cm-1": 41, "speed_km_per_s": 3.4, "lifetime_ps": 29, "percent_of_heat": 1.9}, {"branch": 2, "at": "q = (1/7, 1/7, 1/3)", "equivalent_wavevectors": 12, "frequency_cm-1": 61, "speed_km_per_s": 3.7, "lifetime_ps": 14, "percent_of_heat": 1.6}, {"branch": 3, "at": "q = (0, 0, 1/3)", "equivalent_wavevectors": 2, "frequency_cm-1": 28, "speed_km_per_s": 2.9, "lifetime_ps": 73, "percent_of_heat": 1.4}, {"branch": 4, "at": "q = (1/7, 1/7, 1/3)", "equivalent_wavevectors": 12, "frequency_cm-1": 100, "speed_km_per_s": 4.9, "lifetime_ps": 6.8, "percent_of_heat": 1.4}], "heat_capacity_weighted_anharmonic_linewidth_percent_of_frequency": 1.4, "cubic_forces_at_classical_thermal_displacements_percent_of_harmonic": 21, "four_phonon_percent_of_heat_carrying_phonons_scattering": 9, "tunnelling_percent_of_conductivity": 4}, "ground_state": {"method": "r²SCAN+U+rVV10", "program": "dft", "energy_above_hull_meV_per_atom": 106, "magnetic_order": "ferromagnetic", "kind_of_order_is_decided_in_this_method": false}, "notes_on_the_results": {"notes": ["The conductivity would be 11% higher without four-phonon scattering, and 7% lower in the relaxation-time approximation.", "Our own correction for the longest sound waves, which phono3py's mesh samples poorly, gives 10% of the conductivity.", "The grains' walls are taken to scatter every phonon. The conductivity in grains includes 0.54 W/(m K) of tunnelling, which was calculated again with the walls' scattering added to the modes' widths. The values by axis within one grain include tunnelling.", "Tunnelling isn't calculated again for the mean values without four-phonon scattering and with one isotope of each element, but is held at 0.54 W/(m K).", "By the fitted force constants, the lowest optical mode at Γ is 111 cm⁻¹, moving the atoms mostly along c, with 71% of its kinetic energy on Ni and 29% on F (23% on F2); and the lowest mode of the waves that double the cell, at q = (0, 0, 3/2), is 59 cm⁻¹, moving the atoms mostly perpendicular to c, with 53% of its kinetic energy on Ni and 41% on F (31% on F2 and 10% on F1). A mode can be low because its atoms are heavy, so these shares needn't show which atom is held most loosely.", "A separate calculation of its harmonic spectrum, by frozen waves, found no imaginary mode at its own wavevectors.", "The remaining notes are on the crystal's structure and ground state.", "The magnetic order is undecided, since the lowest states are too close to rank with confidence.", "The gap depends on the order: in r²SCAN+U+rVV10 and on the same k-points, another state, with opposed spins and no net moment, has a gap that is 0.16 eV wider."]}, "run_times": {"this_property": ["Drawing of randomly displaced supercells: 1 s on 4 vCPUs (Intel Xeon).", "r²SCAN+U+rVV10 single point, 92 runs (spin-polarised): from 6 s (36 atoms, 2×2×2 k-mesh) to 61 s (60 atoms, 16 k-points) on 16 vCPUs, summing to 26 min.", "r²SCAN+U+rVV10 single point, 2 runs (36 atoms, 6 k-points, spin-polarised): 20 to 21 s each on 4 vCPUs (Intel Xeon).", "PBEsol+U single point (12 atoms, 80 k-points, spin-polarised): 5 s on 4 vCPUs (Intel Xeon).", "PBEsol+U relaxation, 2 runs (12 atoms, spin-polarised): 8 s (4×4×4 k-mesh, 2 steps) and 16 s (80 k-points, 10 steps) on 4 vCPUs (Intel Xeon).", "PBEsol+U relaxation (12 atoms, 7×7×7 k-mesh, spin-polarised, 2 steps): 7 s on 16 vCPUs (Intel Xeon).", "PBEsol+U single point with band energies (12 atoms, 7×7×7 k-mesh, bands at 61 k-points, spin-polarised): 10 s on 16 vCPUs (Intel Xeon).", "PBEsol+U single point with band energies, 2 runs (12 atoms, 7×7×7 k-mesh, spin-polarised): 16 s (bands at 19 k-points) and 17 s (bands at 15 k-points) on 4 vCPUs (Intel Xeon).", "PBEsol+U DFPT permittivity and Born charges with their ground state (12 atoms, 4×4×4 k-mesh, further k-points of its own for the field's response, spin-polarised): 20 s on 16 vCPUs (Intel Xeon).", "phono3py and FourPhonon, phonon Boltzmann transport with three-phonon scattering and randomly sampled four-phonon processes, after a fit of force constants to given forces (12 atoms, 441 three-phonon q-points): 1.7 min on 16 vCPUs (AMD EPYC).", "Together these used 7.7 vCPU-hours."]}}